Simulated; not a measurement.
{"formula": "Ga2SeS", "space_group": "P-3m1", "property": "electric field gradients and quadrupole couplings", "method": {"name": "r²SCAN+rVV10", "program": "dft", "known_error": "In our tests on 74 crystals, 83 quadrupole couplings of various elements lay typically 10% from the measured ones, and within 25% four times in five, though small ones can be far off."}, "notes": ["The gradients are for atoms at rest. Vzz is the tensor's principal value of largest size. A coupling is the size of eQVzz/h, for the isotope's tabulated quadrupole moment Q (Stone, IAEA, INDC(NDS)-0833, 2021). A site's number counts its element's sites in the structure's order.", "The remaining notes are on the crystal's structure and ground state.", "The gap in r²SCAN+rVV10 is typically 20 to 30% too narrow, by our tests."], "structure": {"cell": {"a": 3.668, "c": 15.828}, "sites": [["Ga", "2d", "1/3", "2/3", 0.1655], ["Ga", "2d", "1/3", "2/3", 0.3193], ["Se", "2d", "1/3", "2/3", 0.6051], ["S", "2d", "1/3", "2/3", 0.8996]], "relaxed_in": "r²SCAN+rVV10", "starting_structure": "a calculated one from the Materials Project"}, "values": {"sites": {"Ga1": {"Vzz_1e21_V_per_m2": -8.17, "asymmetry": 0.0, "Vzz_axis": "along c (towards a neighbouring Ga)", "isotope": "69Ga", "quadrupole_coupling_size_MHz": 33.8, "highest_NQR_line_MHz": 16.9}, "Ga2": {"Vzz_1e21_V_per_m2": -8.63, "asymmetry": 0.0, "Vzz_axis": "along c (towards a neighbouring Ga)", "isotope": "69Ga", "quadrupole_coupling_size_MHz": 35.7, "highest_NQR_line_MHz": 17.9}, "Se": {"Vzz_1e21_V_per_m2": -6.58, "asymmetry": 0.0}, "S": {"Vzz_1e21_V_per_m2": -7.35, "asymmetry": 0.0, "isotope": "33S", "quadrupole_coupling_size_MHz": 12.3, "highest_NQR_line_MHz": 6.17}}}, "ground_state": {"method": "r²SCAN+rVV10", "program": "dft", "energy_above_hull_meV_per_atom": 11, "magnetic_order": "none"}, "notes_on_the_results": {"notes": ["By Löwdin's projections, Ga1's p orbital along the axis of Vzz holds 0.72 electrons, and the two across it 0.50 each on average; Ga2's p orbital along the axis of Vzz holds 0.76 electrons, and the two across it 0.53 each on average. These counts move charge from anions to cations, so they compare only between sites with like neighbours, and to about 0.03 electron. In our tests such counts followed large changes of a gradient, but not always those of about 10%."]}, "run_times": {"this_property": ["r²SCAN+rVV10 single point with electric field gradients (8 atoms, 300 k-points): 8 s on 4 vCPUs (AMD EPYC).", "r²SCAN+rVV10 single point (8 atoms, 300 k-points): 14 s on 4 vCPUs (AMD EPYC).", "Together these used 88 vCPU-seconds."]}}